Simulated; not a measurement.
{"formula": "P3TeO9", "space_group": "Cc", "property": "electric field gradients and quadrupole couplings", "method": {"name": "r²SCAN", "program": "dft", "known_error": "In our tests on 74 crystals, none a known magnet or with a U, 83 quadrupole couplings lay typically 10% from the measured ones, but small ones can be far off, and in four salts with nearly degenerate d orbitals Fe's Mössbauer splittings were mostly 1.6 to 3 times too large."}, "notes": ["The gradients are for atoms at rest. Vzz is the tensor's principal value of largest size. A coupling is the size of eQVzz/h, for the isotope's tabulated quadrupole moment Q (Stone, IAEA, INDC(NDS)-0833, 2021). A site's number counts its element's sites in the structure's order.", "Spin–orbit coupling is left out, which can move the gradients at and beside Te. In our tests it moved some heavy elements' by next to nothing, and Bi's in Bi₂Se₃ by over half.", "The gradients are those of the magnetic state, whose order, uneven filling of the orbitals or slight distortion can give a site a gradient or an asymmetry that the structure's symmetry forbids. Where it makes a site's atoms differ, the largest is given. An NQR line leaves out the hyperfine field of that order, which would split it.", "The remaining notes are on the crystal's structure and ground state.", "r²SCAN can choose the wrong magnetic order, or give one to a crystal that really has none."], "caution": "Some of these results are doubtful; see the notes after them.", "values": {"sites": {"P1": {"Vzz_1e21_V_per_m2": -4.41, "asymmetry": 0.74}, "P2": {"Vzz_1e21_V_per_m2": -10.1, "asymmetry": 0.49}, "P3": {"Vzz_1e21_V_per_m2": -5.2, "asymmetry": 0.96}, "Te": {"Vzz_1e21_V_per_m2": -105, "asymmetry": 0.05}, "O1": {"Vzz_1e21_V_per_m2": 14.4, "asymmetry": 0.31, "Vzz_axis": "at 20° to its shortest bond (to P)", "isotope": "17O", "quadrupole_coupling_size_MHz": 8.94, "highest_NQR_line_MHz": 2.63}, "O2": {"Vzz_1e21_V_per_m2": 13.2, "asymmetry": 0.45, "Vzz_axis": "at 24° to its shortest bond (to P)", "isotope": "17O", "quadrupole_coupling_size_MHz": 8.2, "highest_NQR_line_MHz": 2.37}, "O3": {"Vzz_1e21_V_per_m2": 8.04, "asymmetry": 0.29, "Vzz_axis": "towards a neighbouring P", "isotope": "17O", "quadrupole_coupling_size_MHz": 4.97, "highest_NQR_line_MHz": 1.47}, "O4": {"Vzz_1e21_V_per_m2": 14.1, "asymmetry": 0.33, "Vzz_axis": "at 20° to its shortest bond (to P)", "isotope": "17O", "quadrupole_coupling_size_MHz": 8.71, "highest_NQR_line_MHz": 2.56}, "O5": {"Vzz_1e21_V_per_m2": 10.1, "asymmetry": 0.16, "Vzz_axis": "towards a neighbouring P", "isotope": "17O", "quadrupole_coupling_size_MHz": 6.27, "highest_NQR_line_MHz": 1.87}, "O6": {"Vzz_1e21_V_per_m2": 11.3, "asymmetry": 0.33, "Vzz_axis": "at 16° to its shortest bond (to P)", "isotope": "17O", "quadrupole_coupling_size_MHz": 7.0, "highest_NQR_line_MHz": 2.06}, "O7": {"Vzz_1e21_V_per_m2": 10.9, "asymmetry": 0.23, "Vzz_axis": "at 13° to its shortest bond (to P)", "isotope": "17O", "quadrupole_coupling_size_MHz": 6.73, "highest_NQR_line_MHz": 2.0}, "O8": {"Vzz_1e21_V_per_m2": 12.0, "asymmetry": 0.37, "Vzz_axis": "at 16° to its shortest bond (to P)", "isotope": "17O", "quadrupole_coupling_size_MHz": 7.45, "highest_NQR_line_MHz": 2.18}, "O9": {"Vzz_1e21_V_per_m2": 7.4, "asymmetry": 0.19, "Vzz_axis": "towards a neighbouring P", "isotope": "17O", "quadrupole_coupling_size_MHz": 4.58, "highest_NQR_line_MHz": 1.36}}}, "structure": {"cell": {"a": 13.209, "b": 7.238, "c": 9.783, "beta": 129.43}, "sites": [["P", "4a", 0, 0.0518, 0], ["P", "4a", 0.0911, 0.378, 0.9348], ["P", "4a", 0.215, 0.1208, 0.843], ["Te", "4a", 0.3636, 0.2386, 0.6698], ["O", "4a", 0.0844, 0.1053, 0.6413], ["O", "4a", 0.1018, 0.2086, 0.0566], ["O", "4a", 0.1516, 0.457, 0.5488], ["O", "4a", 0.1936, 0.3016, 0.9082], ["O", "4a", 0.2224, 0.0478, 0.4373], ["O", "4a", 0.3299, 0.1529, 0.8472], ["O", "4a", 0.3933, 0.384, 0.5025], ["O", "4a", 0.4506, 0.4743, 0.8238], ["O", "4a", 0.4564, 0.1198, 0.2629]], "relaxed_in": "r²SCAN", "starting_structure": "a calculated one from the Alexandria database"}, "ground_state": {"method": "r²SCAN", "program": "dft", "energy_above_hull_meV_per_atom": 69, "magnetic_order": "ferromagnetic", "kind_of_order_is_decided_in_this_method": false}, "notes_on_the_results": {"notes": ["By Löwdin's projections, O1's p orbital along the axis of Vzz holds 1.47 electrons, and the two across it 1.81 each on average; O2's p orbital along the axis of Vzz holds 1.48 electrons, and the two across it 1.80 each on average; O4's p orbital along the axis of Vzz holds 1.47 electrons, and the two across it 1.81 each on average. These counts move charge from anions to cations, so they compare only between sites with like neighbours, and to about 0.03 electron. In our tests such counts followed large changes of a gradient, but not always those of about 10%.", "Where the asymmetry is near 1, Vzz's sign and axis say little.", "The remaining notes are on the crystal's structure and ground state.", "The magnetic order is undecided, since the lowest states are too close to rank with confidence.", "Where a spin is spread over several atoms, as here, the gap in r²SCAN was typically about half of HSE06's in our tests."]}, "run_times": {"this_property": ["r²SCAN single point with electric field gradients (26 atoms, 144 k-points, spin-polarised): 68 s on 16 vCPUs (AMD EPYC).", "r²SCAN single point (26 atoms, 144 k-points, spin-polarised): 94 s on 16 vCPUs (AMD EPYC).", "Together these used 43 vCPU-minutes."]}}